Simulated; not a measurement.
{"formula": "YBe13", "space_group": "Fm-3c", "property": "electric field gradients and quadrupole couplings", "method": {"name": "r²SCAN", "program": "dft", "known_error": "In our tests on 74 crystals, 83 quadrupole couplings of various elements lay typically 10% from the measured ones, and within 25% four times in five, though small ones can be far off."}, "notes": ["The gradients are for atoms at rest. Vzz is the tensor's principal value of largest size. A coupling is the size of eQVzz/h, for the isotope's tabulated quadrupole moment Q (Stone, IAEA, INDC(NDS)-0833, 2021). A site's number counts its element's sites in the structure's order."], "values": {"sites": {"Y": {"Vzz_1e21_V_per_m2": 0.0}, "Be1": {"Vzz_1e21_V_per_m2": 0.0}, "Be2": {"Vzz_1e21_V_per_m2": 0.14, "asymmetry": 0.62, "Vzz_axis": "towards a neighbouring Be", "isotope": "9Be", "quadrupole_coupling_size_MHz": 0.174, "highest_NQR_line_MHz": 0.092}}}, "structure": {"cell": {"a": 10.19}, "sites": [["Y", "8a", 0.25, 0.25, 0.25], ["Be", "8b", 0, 0, 0], ["Be", "96i", 0, 0.1137, 0.1764]], "relaxed_in": "r²SCAN", "starting_structure": "a calculated one from the Materials Project"}, "ground_state": {"method": "r²SCAN", "program": "dft", "energy_above_hull_meV_per_atom": 0, "magnetic_order": "none"}, "notes_on_the_results": {"notes": ["At Be2, a coarser mesh of k-points changes the gradient by 6%."]}, "run_times": {"this_property": ["r²SCAN single point with electric field gradients, 2 runs (28 atoms): 6 s (6×6×6 k-mesh) and 7 s (7×7×7 k-mesh) on 4 vCPUs (AMD EPYC)."]}}